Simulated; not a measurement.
{"formula": "C14H14BrFO", "space_group": "P1", "property": "electric field gradients and quadrupole couplings", "method": {"name": "r²SCAN+rVV10", "program": "dft", "known_error": "In our tests on 74 crystals, 83 quadrupole couplings of various elements lay typically 10% from the measured ones, and within 25% four times in five, though small ones can be far off."}, "notes": ["The gradients are for atoms at rest. Vzz is the tensor's principal value of largest size. A coupling is the size of eQVzz/h, for the isotope's tabulated quadrupole moment Q (Stone, IAEA, INDC(NDS)-0833, 2021). A site's number counts its element's sites in the structure's order.", "Our tests had no ²H. Where water or a CH₃, NH₃ or NH₄ group turns, a measured coupling is an average, and can be far smaller.", "The remaining notes are on the crystal's structure and ground state.", "In a crystal of molecules, the gap in r²SCAN+rVV10 was typically 35 to 45% narrower than by G₀W₀ in our tests."], "caution": "Some of these results are doubtful; see the notes after them.", "values": {"sites": {"C1": {"Vzz_1e21_V_per_m2": -3.48, "asymmetry": 0.74}, "C2": {"Vzz_1e21_V_per_m2": 2.65, "asymmetry": 0.07}, "C3": {"Vzz_1e21_V_per_m2": 1.53, "asymmetry": 0.44}, "C4": {"Vzz_1e21_V_per_m2": 2.64, "asymmetry": 0.23}, "C5": {"Vzz_1e21_V_per_m2": 0.7, "asymmetry": 0.93}, "C6": {"Vzz_1e21_V_per_m2": 5.5, "asymmetry": 0.17}, "C7": {"Vzz_1e21_V_per_m2": 5.54, "asymmetry": 0.16}, "C8": {"Vzz_1e21_V_per_m2": 4.41, "asymmetry": 1.0}, "C9": {"Vzz_1e21_V_per_m2": -1.09, "asymmetry": 0.73}, "C10": {"Vzz_1e21_V_per_m2": 0.74, "asymmetry": 0.98}, "C11": {"Vzz_1e21_V_per_m2": -0.63, "asymmetry": 0.12}, "C12": {"Vzz_1e21_V_per_m2": -0.64, "asymmetry": 0.23}, "C13": {"Vzz_1e21_V_per_m2": 0.78, "asymmetry": 0.7}, "C14": {"Vzz_1e21_V_per_m2": -0.96, "asymmetry": 0.98}, "C15": {"Vzz_1e21_V_per_m2": -0.98, "asymmetry": 0.69}, "C16": {"Vzz_1e21_V_per_m2": 4.41, "asymmetry": 0.99}, "C17": {"Vzz_1e21_V_per_m2": 0.97, "asymmetry": 0.91}, "C18": {"Vzz_1e21_V_per_m2": 0.8, "asymmetry": 0.71}, "C19": {"Vzz_1e21_V_per_m2": 2.63, "asymmetry": 0.25}, "C20": {"Vzz_1e21_V_per_m2": 1.53, "asymmetry": 0.42}, "C21": {"Vzz_1e21_V_per_m2": 2.56, "asymmetry": 0.14}, "C22": {"Vzz_1e21_V_per_m2": -3.49, "asymmetry": 0.81}, "C23": {"Vzz_1e21_V_per_m2": 2.88, "asymmetry": 0.03}, "C24": {"Vzz_1e21_V_per_m2": 2.51, "asymmetry": 0.43}, "C25": {"Vzz_1e21_V_per_m2": 2.83, "asymmetry": 0.25}, "C26": {"Vzz_1e21_V_per_m2": 2.46, "asymmetry": 0.22}, "C27": {"Vzz_1e21_V_per_m2": 2.55, "asymmetry": 0.41}, "C28": {"Vzz_1e21_V_per_m2": 2.77, "asymmetry": 0.07}, "H1": {"Vzz_1e21_V_per_m2": 2.84, "asymmetry": 0.07, "isotope": "2H", "quadrupole_coupling_size_MHz": 0.196, "highest_NQR_line_MHz": 0.151}, "H2": {"Vzz_1e21_V_per_m2": 2.83, "asymmetry": 0.09, "isotope": "2H", "quadrupole_coupling_size_MHz": 0.195, "highest_NQR_line_MHz": 0.151}, "H3": {"Vzz_1e21_V_per_m2": 2.62, "asymmetry": 0.02, "isotope": "2H", "quadrupole_coupling_size_MHz": 0.181, "highest_NQR_line_MHz": 0.136}, "H4": {"Vzz_1e21_V_per_m2": 2.9, "asymmetry": 0.08, "isotope": "2H", "quadrupole_coupling_size_MHz": 0.2, "highest_NQR_line_MHz": 0.154}, "H5": {"Vzz_1e21_V_per_m2": 2.64, "asymmetry": 0.03, "isotope": "2H", "quadrupole_coupling_size_MHz": 0.183, "highest_NQR_line_MHz": 0.138}, "H6": {"Vzz_1e21_V_per_m2": 2.68, "asymmetry": 0.01, "isotope": "2H", "quadrupole_coupling_size_MHz": 0.186, "highest_NQR_line_MHz": 0.14}, "H7": {"Vzz_1e21_V_per_m2": 2.72, "asymmetry": 0.03, "isotope": "2H", "quadrupole_coupling_size_MHz": 0.188, "highest_NQR_line_MHz": 0.143}, "H8": {"Vzz_1e21_V_per_m2": 2.9, "asymmetry": 0.07, "isotope": "2H", "quadrupole_coupling_size_MHz": 0.2, "highest_NQR_line_MHz": 0.154}, "H9": {"Vzz_1e21_V_per_m2": 2.64, "asymmetry": 0.01, "isotope": "2H", "quadrupole_coupling_size_MHz": 0.182, "highest_NQR_line_MHz": 0.137}, "H10": {"Vzz_1e21_V_per_m2": 2.8, "asymmetry": 0.01, "isotope": "2H", "quadrupole_coupling_size_MHz": 0.193, "highest_NQR_line_MHz": 0.145}, "H11": {"Vzz_1e21_V_per_m2": 2.75, "asymmetry": 0.02, "isotope": "2H", "quadrupole_coupling_size_MHz": 0.19, "highest_NQR_line_MHz": 0.144}, "H12": {"Vzz_1e21_V_per_m2": 2.77, "asymmetry": 0.03, "isotope": "2H", "quadrupole_coupling_size_MHz": 0.191, "highest_NQR_line_MHz": 0.145}, "H13": {"Vzz_1e21_V_per_m2": 2.69, "asymmetry": 0.01, "isotope": "2H", "quadrupole_coupling_size_MHz": 0.186, "highest_NQR_line_MHz": 0.14}, "H14": {"Vzz_1e21_V_per_m2": 2.89, "asymmetry": 0.07, "isotope": "2H", "quadrupole_coupling_size_MHz": 0.2, "highest_NQR_line_MHz": 0.153}, "H15": {"Vzz_1e21_V_per_m2": 2.73, "asymmetry": 0.02, "isotope": "2H", "quadrupole_coupling_size_MHz": 0.188, "highest_NQR_line_MHz": 0.142}, "H16": {"Vzz_1e21_V_per_m2": 2.71, "asymmetry": 0.02, "isotope": "2H", "quadrupole_coupling_size_MHz": 0.187, "highest_NQR_line_MHz": 0.141}, "H17": {"Vzz_1e21_V_per_m2": 2.7, "asymmetry": 0.03, "isotope": "2H", "quadrupole_coupling_size_MHz": 0.187, "highest_NQR_line_MHz": 0.141}, "H18": {"Vzz_1e21_V_per_m2": 2.9, "asymmetry": 0.07, "isotope": "2H", "quadrupole_coupling_size_MHz": 0.2, "highest_NQR_line_MHz": 0.154}, "H19": {"Vzz_1e21_V_per_m2": 2.64, "asymmetry": 0.01, "isotope": "2H", "quadrupole_coupling_size_MHz": 0.183, "highest_NQR_line_MHz": 0.137}, "H20": {"Vzz_1e21_V_per_m2": 2.74, "asymmetry": 0.02, "isotope": "2H", "quadrupole_coupling_size_MHz": 0.189, "highest_NQR_line_MHz": 0.143}, "H21": {"Vzz_1e21_V_per_m2": 2.65, "asymmetry": 0.02, "isotope": "2H", "quadrupole_coupling_size_MHz": 0.183, "highest_NQR_line_MHz": 0.138}, "H22": {"Vzz_1e21_V_per_m2": 2.82, "asymmetry": 0.09, "isotope": "2H", "quadrupole_coupling_size_MHz": 0.195, "highest_NQR_line_MHz": 0.151}, "H23": {"Vzz_1e21_V_per_m2": 2.7, "asymmetry": 0.02, "isotope": "2H", "quadrupole_coupling_size_MHz": 0.187, "highest_NQR_line_MHz": 0.141}, "H24": {"Vzz_1e21_V_per_m2": 2.84, "asymmetry": 0.07, "isotope": "2H", "quadrupole_coupling_size_MHz": 0.196, "highest_NQR_line_MHz": 0.15}, "H25": {"Vzz_1e21_V_per_m2": 2.88, "asymmetry": 0.08, "isotope": "2H", "quadrupole_coupling_size_MHz": 0.199, "highest_NQR_line_MHz": 0.153}, "H26": {"Vzz_1e21_V_per_m2": 2.78, "asymmetry": 0.02, "isotope": "2H", "quadrupole_coupling_size_MHz": 0.192, "highest_NQR_line_MHz": 0.145}, "H27": {"Vzz_1e21_V_per_m2": 2.76, "asymmetry": 0.03, "isotope": "2H", "quadrupole_coupling_size_MHz": 0.191, "highest_NQR_line_MHz": 0.145}, "H28": {"Vzz_1e21_V_per_m2": 2.92, "asymmetry": 0.07, "isotope": "2H", "quadrupole_coupling_size_MHz": 0.202, "highest_NQR_line_MHz": 0.155}, "O1": {"Vzz_1e21_V_per_m2": -18.4, "asymmetry": 0.33, "isotope": "17O", "quadrupole_coupling_size_MHz": 11.4, "highest_NQR_line_MHz": 3.34}, "O2": {"Vzz_1e21_V_per_m2": -18.5, "asymmetry": 0.34, "isotope": "17O", "quadrupole_coupling_size_MHz": 11.5, "highest_NQR_line_MHz": 3.36}, "Br1": {"Vzz_1e21_V_per_m2": 72.9, "asymmetry": 0.1, "Vzz_axis": "towards a neighbouring C", "isotope": "79Br", "quadrupole_coupling_size_MHz": 544, "highest_NQR_line_MHz": 272}, "Br2": {"Vzz_1e21_V_per_m2": 72.0, "asymmetry": 0.08, "Vzz_axis": "towards a neighbouring C", "isotope": "79Br", "quadrupole_coupling_size_MHz": 538, "highest_NQR_line_MHz": 269}, "F1": {"Vzz_1e21_V_per_m2": 26.3, "asymmetry": 0.18}, "F2": {"Vzz_1e21_V_per_m2": 26.3, "asymmetry": 0.18}}}, "structure": {"cell": {"a": 5.475, "b": 9.231, "c": 12.375, "alpha": 70.73, "beta": 90.5, "gamma": 82.15}, "sites": [["C", "1a", 0, 0, 0], ["C", "1a", -0.0056, 0.3042, 0.6235], ["C", "1a", 0.0517, 0.4816, 0.7352], ["C", "1a", 0.082, 0.9343, 0.9184], ["C", "1a", 0.0676, 0.8214, 0.4939], ["C", "1a", 0.1091, 0.9032, 0.37], ["C", "1a", 0.1539, 0.4435, 0.2831], ["C", "1a", 0.1688, 0.5899, 0.6648], ["C", "1a", 0.1855, 0.6486, 0.5382], ["C", "1a", 0.2195, 0.5228, 0.1616], ["C", "1a", 0.283, 0.2812, 0.3414], ["C", "1a", 0.3702, 0.8804, 0.3361], ["C", "1a", 0.4536, 0.6283, 0.5032], ["C", "1a", 0.4762, 0.7075, 0.3751], ["C", "1a", 0.4967, 0.494, 0.1391], ["C", "1a", 0.5272, 0.5424, 0.0135], ["C", "1a", 0.5611, 0.272, 0.3254], ["C", "1a", 0.6088, 0.3233, 0.1985], ["C", "1a", 0.5963, 0.2077, 0.7529], ["C", "1a", 0.6399, 0.6516, 0.9413], ["C", "1a", 0.6811, 0.8403, 0.0463], ["C", "1a", 0.6747, 0.1449, 0.6693], ["C", "1a", 0.7208, 0.319, 0.7715], ["C", "1a", 0.7598, 0.7702, 0.9654], ["C", "1a", 0.8007, 0.9543, 0.0645], ["C", "1a", 0.8715, 0.1925, 0.6038], ["C", "1a", 0.9213, 0.3698, 0.7073], ["C", "1a", 0.9606, 0.8206, 0.9014], ["H", "1a", 0.0239, 0.7696, 0.8374], ["H", "1a", 0.0569, 0.4749, 0.8245], ["H", "1a", 0.0761, 0.5849, 0.5005], ["H", "1a", 0.1539, 0.3369, 0.5752], ["H", "1a", 0.1155, 0.4755, 0.1078], ["H", "1a", 0.154, 0.8824, 0.5431], ["H", "1a", 0.1492, 0.6464, 0.1367], ["H", "1a", 0.2365, 0.9712, 0.8678], ["H", "1a", 0.2074, 0.2065, 0.3004], ["H", "1a", 0.2404, 0.2428, 0.4314], ["H", "1a", 0.3761, 0.937, 0.2438], ["H", "1a", 0.3757, 0.6516, 0.3271], ["H", "1a", 0.4812, 0.9384, 0.3788], ["H", "1a", 0.4431, 0.1698, 0.8042], ["H", "1a", 0.5244, 0.5044, 0.5278], ["H", "1a", 0.5284, 0.2494, 0.1588], ["H", "1a", 0.5684, 0.676, 0.5522], ["H", "1a", 0.5191, 0.8096, 0.0934], ["H", "1a", 0.5973, 0.5645, 0.1742], ["H", "1a", 0.6524, 0.1534, 0.3677], ["H", "1a", 0.6397, 0.3459, 0.3658], ["H", "1a", 0.6441, 0.6512, 0.8537], ["H", "1a", 0.669, 0.6936, 0.3536], ["H", "1a", 0.6617, 0.3669, 0.8377], ["H", "1a", 0.7394, 1.0075, 0.1271], ["H", "1a", 0.8066, 0.3083, 0.1856], ["H", "1a", 0.8703, 0.8343, 0.5071], ["H", "1a", 0.9318, 0.1408, 0.5399], ["O", "1a", 0.0017, 0.5083, 0.3298], ["O", "1a", 0.9407, 0.9849, 0.3036], ["Br", "1a", 0.1555, 0.1635, 0.0179], ["Br", "1a", 0.5199, -0.0183, 0.6502], ["F", "1a", 0.29, 0.6734, 0.7154], ["F", "1a", 0.4203, 0.4496, 0.9664]], "relaxed_in": "r²SCAN+rVV10", "starting_structure": "a measured one from the Crystallography Open Database"}, "ground_state": {"method": "r²SCAN+rVV10", "program": "dft", "energy_above_hull_meV_per_atom": 183, "magnetic_order": "none"}, "notes_on_the_results": {"notes": ["By Löwdin's projections, Br1's p orbital along the axis of Vzz holds 1.21 electrons, and the two across it 1.94 each on average; Br2's p orbital along the axis of Vzz holds 1.21 electrons, and the two across it 1.94 each on average. These counts move charge from anions to cations, so they compare only between sites with like neighbours, and to about 0.03 electron. In our tests such counts followed large changes of a gradient, but not always those of about 10%.", "Where the asymmetry is near 1, Vzz's sign and axis say little.", "The remaining notes are on the crystal's structure and ground state.", "Its volume ends 8% smaller than in the measured structure from which it began. The calculation leaves out thermal and zero-point expansion."]}, "run_times": {"this_property": ["r²SCAN+rVV10 single point with electric field gradients (62 atoms, 80 k-points): 35 s on 16 vCPUs (Intel Xeon).", "r²SCAN+rVV10 single point (62 atoms, 80 k-points): 63 s on 16 vCPUs (Intel Xeon).", "Together these used 26 vCPU-minutes."]}}